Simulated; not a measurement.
{"formula": "InGaVF6", "space_group": "P312", "property": "shifts of the vibrations at Γ with pressure", "method": {"name": "harmonic modes at Γ, from force constants by displacements in r²SCAN+U, in cells with 2% less and more volume, with the shape and atoms relaxed, in the same magnetic order", "program": "The DFT code, with our own scripts for the modes and their slopes", "known_error": "We haven't tested a magnet's slopes against measurement, but in 14 insulators without moments, half of 62 measured slopes, all under 10 cm⁻¹ per GPa, were met within 0.4."}, "notes": ["A Grüneisen parameter is −d ln ν/d ln V, and a slope is that times the frequency over the bulk modulus, both at zero pressure and 0 K.", "In our tests, two codes' Grüneisen parameters differed by up to 0.15 for lines above 170 cm⁻¹, and mostly by up to 0.4 for those from 90 to 150, and none under 90 was compared. For a line near 90 cm⁻¹ that pressure softens fast, they were −5.9 and −4.4.", "Polar modes are taken at their transverse frequencies.", "The magnetic order lowers the symmetry, and so splits some lines. Their means are given.", "The remaining notes are on the crystal's structure and ground state.", "In our tests on five chlorides and bromides, the gap in r²SCAN with a U was up to 1.5 eV too narrow. We have tested no fluoride, whose gap may be several eV too narrow.", "r²SCAN+U can choose the wrong magnetic order, or give one to a crystal that really has none."], "caution": "The crystal's structure or ground state is in some doubt; see the notes after the results.", "structure": {"cell": {"a": 5.356, "c": 5.915}, "sites": [["In", "1a", 0, 0, 0], ["Ga", "1d", "1/3", "2/3", 0.5], ["V", "1f", "2/3", "1/3", 0.5], ["F", "6l", 0.0262, 0.384, 0.3212]], "relaxed_in": "r²SCAN+U (U = 1 eV on V)", "starting_structure": "a calculated one from the Alexandria database"}, "values": {"highest_mode_slope_cm-1_per_GPa": 4.6, "highest_mode_gruneisen_parameter": 0.33, "least_gruneisen_parameter_of_modes_from_50_cm-1": -1.0, "modes": [{"frequency_cm-1": 55, "symmetry": "E", "allowed_in": "Raman and infrared", "gruneisen_parameter": 4.9, "slope_cm-1_per_GPa": 7.4, "kinetic_energy_and_motion": "In 67%, F 18%"}, {"frequency_cm-1": 56, "symmetry": "A2", "allowed_in": "infrared", "gruneisen_parameter": 8.7, "slope_cm-1_per_GPa": 13.4, "kinetic_energy_and_motion": "In 66%, F 23%"}, {"frequency_cm-1": 119, "symmetry": "A2", "allowed_in": "infrared", "gruneisen_parameter": -1.0, "slope_cm-1_per_GPa": -3.4, "kinetic_energy_and_motion": "F 76%, V 20%"}, {"frequency_cm-1": 130, "symmetry": "E", "allowed_in": "Raman and infrared", "gruneisen_parameter": -0.7, "slope_cm-1_per_GPa": -2.3, "kinetic_energy_and_motion": "F 99%"}, {"frequency_cm-1": 178, "symmetry": "A2", "allowed_in": "infrared", "gruneisen_parameter": -0.04, "slope_cm-1_per_GPa": -0.2, "kinetic_energy_and_motion": "Ga 39%, F 36%, V 24%"}, {"frequency_cm-1": 198, "symmetry": "A1", "allowed_in": "Raman", "gruneisen_parameter": -0.19, "slope_cm-1_per_GPa": -1.0, "kinetic_energy_and_motion": "F 100%"}, {"frequency_cm-1": 217, "symmetry": "E", "allowed_in": "Raman and infrared", "gruneisen_parameter": -0.14, "slope_cm-1_per_GPa": -0.8, "kinetic_energy_and_motion": "F 89%"}, {"frequency_cm-1": 273, "symmetry": "E", "allowed_in": "Raman and infrared", "gruneisen_parameter": 0.08, "slope_cm-1_per_GPa": 0.6, "kinetic_energy_and_motion": "Ga 41%, V 30%, F 28%"}, {"frequency_cm-1": 318, "symmetry": "E", "allowed_in": "Raman and infrared", "gruneisen_parameter": 0.48, "slope_cm-1_per_GPa": 4.2, "kinetic_energy_and_motion": "F 96%"}, {"frequency_cm-1": 346, "symmetry": "E", "allowed_in": "Raman and infrared", "gruneisen_parameter": 0.58, "slope_cm-1_per_GPa": 5.5, "kinetic_energy_and_motion": "F 97%; stretches Ga–F"}, {"frequency_cm-1": 388, "symmetry": "E", "allowed_in": "Raman and infrared", "gruneisen_parameter": 0.78, "slope_cm-1_per_GPa": 8.2, "kinetic_energy_and_motion": "F 63%, V 34%"}, {"frequency_cm-1": 399, "symmetry": "A2", "allowed_in": "infrared", "gruneisen_parameter": 0.52, "slope_cm-1_per_GPa": 5.6, "kinetic_energy_and_motion": "F 62%, V 33%"}, {"frequency_cm-1": 411, "symmetry": "A1", "allowed_in": "Raman", "gruneisen_parameter": 0.51, "slope_cm-1_per_GPa": 5.7, "kinetic_energy_and_motion": "F 100%"}, {"frequency_cm-1": 436, "symmetry": "A2", "allowed_in": "infrared", "gruneisen_parameter": 0.41, "slope_cm-1_per_GPa": 4.9, "kinetic_energy_and_motion": "F 71%, Ga 28%; stretches Ga–F"}, {"frequency_cm-1": 472, "symmetry": "E", "allowed_in": "Raman and infrared", "gruneisen_parameter": 0.48, "slope_cm-1_per_GPa": 6.2, "kinetic_energy_and_motion": "F 78%, Ga 21%; stretches Ga–F"}, {"frequency_cm-1": 504, "symmetry": "A1", "allowed_in": "Raman", "gruneisen_parameter": 0.33, "slope_cm-1_per_GPa": 4.6, "kinetic_energy_and_motion": "F 100%; stretches Ga–F"}], "bulk_modulus_GPa": 37, "percent_change_of_axes_for_1_percent_of_volume": {"a": 0.15, "c": 0.71}}, "ground_state": {"method": "r²SCAN+U", "program": "dft", "energy_above_hull_meV_per_atom": 40, "magnetic_order": "antiferromagnetic", "kind_of_order_is_decided_in_this_method": false}, "notes_on_the_results": {"notes": ["A separate calculation of its harmonic spectrum, by frozen waves, found no imaginary mode at its own wavevectors.", "The remaining notes are on the crystal's structure and ground state.", "The magnetic order is undecided, since the lowest states are too close to rank with confidence.", "The gap depends on the order: in r²SCAN+U and on the same k-points, another state, with a net moment of 3.0 μB per formula unit, has a gap that is 0.07 eV narrower."]}, "run_times": {"this_property": ["r²SCAN+U relaxation in a fixed cell, 7 runs (18 atoms, 147 k-points, spin-polarised): from 25 s (1 step) to 57 s (5 steps) on 16 vCPUs (AMD EPYC), summing to 4.9 min.", "r²SCAN+U finite-difference Γ-point phonons with their ground state, 3 runs (18 atoms, 45 k-points, spin-polarised): 6.4 to 15 min each on 16 vCPUs (Intel Xeon), summing to 30 min.", "Together these used 9.4 vCPU-hours."]}}